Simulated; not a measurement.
{"formula": "Sc2RuAl3", "space_group": "P6_3/mmc", "property": "dilute substitutional solute", "of": {"solute": "Sr"}, "method": {"name": "r²SCAN supercell, relaxed in a fixed cell and corrected for its strain", "program": "dft", "known_error": "In pure non-magnetic metals, plain r²SCAN missed 22 measured heats of solution by 0.13 eV on average and up to 0.5, 32 changes of volume by 0.6 Å³ and up to 3.8, with transition metals' the worst, and 18 bindings with a vacancy by 0.07 eV and up to 0.2, and all three heats at saturation were 0.3 to 0.7 eV too high; no compound was checked; no magnet was checked in this functional."}, "notes": ["One atom of Sr took the place of one of Sc or Al or Ru in a ferromagnetic supercell of 48 atoms that repeats every 10.0 Å, and the atoms were relaxed in the fixed cell. Each of three unlike sites was calculated."], "caution": "Some of these results are doubtful; see the notes after them.", "values": {"replaces": "Sc", "heat_of_solution_from_its_element_eV": 1.23, "chemical_potential_of_the_replaced_atom_for_that_heat_from_its_element_eV": -0.72, "heat_of_solution_at_saturation_eV": 1.27, "change_of_volume_Å3_per_solute_atom": 11.6}, "structure": {"cell": {"a": 5.281, "c": 8.528}, "sites": [["Sc", "4f", "1/3", "2/3", 0.0546], ["Ru", "2a", 0, 0, 0], ["Al", "6h", 0.8353, 0.6706, 0.25]], "relaxed_in": "r²SCAN", "starting_structure": "a calculated one from the Materials Project"}, "ground_state": {"method": "r²SCAN", "program": "dft", "energy_above_hull_meV_per_atom": 0, "magnetic_order": "ferromagnetic", "kind_of_order_is_decided_in_this_method": false}, "notes_on_the_results": {"notes": ["Its heat of solution on Sc is 1.23 eV, counted from fcc Sr (space group Fm-3m, ferromagnetic in r²SCAN, unlike the real metal; the moments lower that metal by about 8 meV per Sr atom). That is for the growth of the host that favours the solute most, with a chemical potential, counted from the element at 0 K, of −0.72 eV for Sc, in equilibrium with solid ScAl₂ from the Materials Project and solid RuAl₂ from the Materials Project. The heat would be 3.87 eV on Al and 3.91 eV on Ru, in the growth that favours each. So those differences needn't be site preferences. The Sr prefers the site of Sc to that of Ru by 2.89 eV where the host is grown poorest in Sc, the site of Sc to that of Al by 2.24 eV where it is poorest in Al, and the site of Sc to that of Ru by 2.25 eV where it is poorest in Ru. At saturation the heat on Sc is 1.27 eV, with chemical potentials, counted from the elements at 0 K, of 0.00 eV for Sr and −0.68 eV for Sc, in equilibrium with elemental Sr, solid RuAl₂ from the Materials Project and solid Sr₈Al₇ from the Materials Project. The higher the heat at saturation, the less dissolves.", "With the Sr on Sc, relaxing moves the nearest atoms: 9 Al by 0.07 Å outwards on average; 3 Ru by 0.12 Å outwards; 4 Sc by 0.05 Å outwards. The Sr ends 0.05 Å off the site, and as nearest neighbours has 9 Al at 3.11 to 3.17 Å, 3 Ru at 3.22 Å and 4 Sc at 3.26 to 3.34 Å. By the cell's stress and the host's bulk modulus, each atom of Sr would swell the crystal by 11.6 Å³, or 67% of a mean atom's volume. For the fixed cell's strain, 0.04 eV has been taken off its energy there. For a large misfit, larger cells changed the heats by up to 0.2 eV in our three tests, and may change them by more. The Sr has next to no moment. It changes the crystal's net moment by −2.80 μB. The supercell loses most of its net moment, so a lone defect's effect on the moment may be very different.", "On Al the Sr would change the volume by +18.5 Å³, and has 4 Al at 2.75 to 2.95 Å, 2 Ru at 2.85 Å and 6 Sc at 3.01 to 3.56 Å. On Ru it would change the volume by +25.7 Å³, and has 6 Al at 2.88 Å and 6 Sc at 3.23 Å.", "No site between the atoms was calculated. Each cell was relaxed again after the Sr had been pushed 0.3 Å off its place, so that no symmetry could hold it. That lowered the cell's energy by 0.04 eV for the lone Sr on Al, and the results above are for that form. A lower form may still have been missed. Zero-point motion and the entropy of vibrations are left out.", "The remaining notes are on the crystal's structure and ground state.", "The magnetic order is undecided, since the lowest states are too close to rank with confidence. DFT often gives a metal weak moments that the real one lacks, so this one's may not be real."]}, "run_times": {"this_property": ["Choice of a supercell: 2 s on 16 vCPUs (AMD EPYC).", "r²SCAN single point, 7 runs (spin-polarised): from 37 s (12 atoms, 864 k-points) to 27 min (48 atoms, 6×6×6 k-mesh) on 16 vCPUs, summing to 67 min.", "r²SCAN relaxation in a fixed cell, 10 runs (48 atoms, 3×3×3 k-mesh, spin-polarised): from 56 s (5 steps) to 4.1 min (7 steps) on 16 vCPUs (AMD EPYC), summing to 24 min.", "Together these used 24 vCPU-hours.", "Its runs, timed or not, include those on the perfect crystal, but not any shared ones behind its elements' energies and its competing phases."]}}